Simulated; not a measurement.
{"formula": "La2Zn3Si", "space_group": "Fmmm", "property": "orbital make-up of the electronic states", "method": {"name": "r²SCAN, with Löwdin's projections of the states", "program": "our DFT code", "known_error": "In our tests on 61 crystals, our DFT code and VASP agreed within 0.05 eV on a centre and 1 point on a share nine times in ten, but another choice of orbitals often changes a share by 10 to 60% of itself, and typically moves a centre by 0.1 eV, or by 0.3 for an early metal's d and 0.7 for a metal's p."}, "notes": ["Our DFT code projects the states on free atoms' orbitals, made orthogonal by Löwdin's method, and our own script averages over energy, so counts and shares are approximate.", "A shell's centre is the mean energy of the middle 80% of its filled states, over all its element's atoms, and its marks are the means around their 10% and 90% points. Its count includes its share of the bonds, so a formally empty shell has one too.", "In our tests against measurement (in arXiv:1505.05245 and arXiv:2007.11150), r²SCAN put the d states of Zn and Cd 1.6 to 3.2 eV too high.", "Energies are from the Fermi level, and states are counted down to −12 eV, or −17 for La 5d, Zn 3d and Si 3p. A shell may have gaps between its marks, so its centre is a mean and needn't be a level. Weight in a distant band can pull a mark far out, and the centre too.", "Densities of states are of both spins, and are converged to about 5%, except beside narrow peaks and in dips. Those at the Fermi level are averaged over about 0.1 eV, so beside a steep edge they take in its tail.", "The rest of the states lies in shells that aren't named, such as most elements' outer s, or in no orbital, as between the atoms. Most metals' empty p shells aren't projected on, so their neighbours' counts and shares take in part of that weight.", "The d shell of La is wide enough to take in part of the neighbours' states, so its weight in the filled states and at the Fermi level can be too high.", "The f shell of La is empty in the free atom, so its count is mixed in from other states, and its weight in the filled states and at the Fermi level depends much on the projection."], "caution": "The crystal's structure or ground state is in some doubt; see the notes after the results.", "values": {"filled_shells": {"La 5d": {"electrons_per_atom": 2.6, "centre_eV": -1.93, "lower_mark_eV": -6.1, "upper_mark_eV": -0.2}, "La 4f": {"electrons_per_atom": 0.2, "centre_eV": -1.46, "lower_mark_eV": -5.1, "upper_mark_eV": -0.2}, "Zn 3d": {"electrons_per_atom": 9.9, "centre_eV": -7.38, "lower_mark_eV": -7.7, "upper_mark_eV": -7.0}, "Si 3p": {"electrons_per_atom": 3.5, "centre_eV": -2.21, "lower_mark_eV": -5.2, "upper_mark_eV": -0.9}}, "states_at_the_fermi_level_per_eV_per_atom": 0.62, "mean_states_per_eV_per_atom_in_ranges_from_the_fermi_level": {"−1.5 to 0 eV": 0.61, "−0.3 to 0 eV": 0.59, "0 to 0.3 eV": 0.74, "0 to 1.5 eV": 0.51}, "shares_at_the_fermi_level_percent": {"La 5d": 64, "La 4f": 5, "Si 3p": 4, "Zn 3d": 1, "the rest": 26}, "states_at_the_fermi_level_per_eV_per_atom_of_its_element": {"La 5d": 1.19, "La 4f": 0.092, "Zn 3d": 0.011, "Si 3p": 0.14}}, "structure": {"cell": {"a": 8.11, "b": 8.834, "c": 15.235}, "sites": [["La", "8f", 0.25, 0.25, 0.25], ["La", "8g", 0.2436, 0, 0], ["Zn", "8i", 0, 0, 0.1689], ["Zn", "16m", 0, 0.2452, 0.4163], ["Si", "8i", 0, 0, 0.3338]], "relaxed_in": "r²SCAN", "starting_structure": "a calculated one from the Alexandria database"}, "ground_state": {"method": "r²SCAN", "program": "our DFT code", "energy_above_hull_meV_per_atom": 26, "magnetic_order": "ferromagnetic"}, "notes_on_the_results": {"notes": ["Within 1.5 eV of the Fermi level the density of states, per eV and atom and averaged over about 0.1 eV, is highest (0.79) at +0.35 eV. It stays above half of that from −2.18 to +0.83 eV, which reaches beyond those 1.5 eV. Within 1.5 eV of the Fermi level it is lowest (0.23) at +1.20 eV.", "The remaining notes are on the crystal's structure and ground state.", "DFT often gives a metal weak moments that the real one lacks, so this one's may not be real."]}, "run_times": {"this_property": ["Our DFT code, r²SCAN single point with density of states (12 atoms, 7×7×7 k-mesh, 12×12×12 k-mesh for the density of states, spin-polarised): 1.8 min on 16 vCPUs (AMD EPYC)."]}}